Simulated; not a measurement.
{"formula": "C6H10F6N2Si", "space_group": "P2/c", "property": "refractive index and optical absorption", "method": {"name": "r²SCAN+rVV10 by independent particles, moved to HSE06's gap, without excitons, local fields, phonons or spin–orbit coupling", "program": "dft", "known_error": "In our tests on three crystals of molecules or rare-gas atoms the refractive index was 6 to 9% too high, partly because their relaxed cells are denser than the measured ones."}, "notes": ["Local fields, which are strong in a molecule or a molecular ion, would lower the index most along its bonds, and can halve the birefringence.", "The onsets rest on HSE06's gap, which is too narrow in such crystals, and leave out excitons, which lower a real edge and so take back much of that error, or reverse it. In our two tests, that gap lay 0.3 and 0.4 eV above the measured edge of absorption.", "Coordinates of k are in the reciprocal axes of the conventional cell.", "The remaining notes are on the crystal's structure and ground state.", "In a crystal of molecules, the gap in r²SCAN+rVV10 was typically 35 to 45% narrower than by G₀W₀ in our tests."], "structure": {"cell": {"a": 5.456, "b": 11.012, "c": 9.225, "beta": 125.67}, "sites": [["N", "4g", 0.2011, 0.1621, 0.4454], ["H", "4g", 0.0424, 0.1303, 0.4643], ["H", "4g", 0.1666, 0.4219, 0.9143], ["H", "4g", 0.2482, 0.0943, 0.3873], ["H", "4g", 0.3373, 0.3817, 0.5793], ["H", "4g", 0.3968, 0.1796, 0.5695], ["Si", "2e", 0, 0.8639, 0.25], ["C", "4g", 0.0941, 0.4928, 0.3426], ["C", "4g", 0.0966, 0.2745, 0.3427], ["C", "4g", 0.1897, 0.3836, 0.435], ["F", "4g", 0.2044, 0.1344, 0.9759], ["F", "4g", 0.2296, 0.0261, 0.7602], ["F", "4g", 0.2322, 0.2423, 0.7598]], "relaxed_in": "r²SCAN+rVV10", "starting_structure": "a measured one from the Crystallography Open Database"}, "values": {"refractive_index_at_long_wavelengths": 1.58, "electronic_permittivity": 2.51, "refractive_index_at_589_nm": 1.61, "refractive_index_at_589_nm_by_polarisation": {"along a": 1.45, "perpendicular to the ab plane": 1.68, "along b": 1.68}, "birefringence_at_long_wavelengths": 0.206, "birefringence_at_589_nm": 0.23, "abbe_number": 33, "onset_of_direct_absorption_at_1_per_μm_eV": 5.48, "onset_above_band_gap_eV": 0.02, "onset_of_direct_absorption_at_10_per_μm_eV": 5.54, "direct_absorption_at_589_nm_per_μm": 0, "efficiency_of_an_ideal_solar_cell_0.5_μm_thick_by_direct_absorption_percent": 0.0}, "ground_state": {"method": "r²SCAN+rVV10", "program": "dft", "energy_above_hull_meV_per_atom": 125, "magnetic_order": "none"}, "notes_on_the_results": {"notes": ["Every transition is moved up by 0.78 eV, which makes the least direct gap 5.47 eV, as in HSE06. That is also its band gap, to within 0.02 eV.", "The transition across r²SCAN+rVV10's least direct gap, at a point near k = (0, 0, 0.25), is weak: its Kane energy 2|p|²/m is 0.11 eV, as a mean over polarisations. The first transition at that point whose mean Kane energy is 1 eV or more lies 0.07 eV higher. But absorption is strong just above that gap, so the transition across the least direct gap doesn't describe the edge.", "Some polarisation reaches 1 per μm at 5.47 eV, and at 5.93 eV all of them do, a spread of 0.46 eV. The first polarisation lies along b and the last along a, 90° apart.", "Up to 12 eV, the mean ε₂, smoothed by 0.1 eV, has a peak of 5.8 at 6.2 eV."]}, "run_times": {"this_property": ["HSE06 single point with band energies (50 atoms, 12 k-points, bands at 9 k-points): 31 s on 16 vCPUs (AMD EPYC).", "r²SCAN+rVV10 single point with independent-particle optics (50 atoms, 36 k-points, 18-point k-mesh for the optics, 204 bands, k·p interpolation between the k-points): 36 s on 16 vCPUs (AMD EPYC).", "r²SCAN+rVV10 single point with independent-particle optics (50 atoms, 36 k-points, 1 k-point for the optics, 79 empty bands): 20 s on 16 vCPUs (AMD EPYC).", "Together these used 23 vCPU-minutes."]}}